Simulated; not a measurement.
{"series": "decomposition of an adsorbed fragment, as the site changes (reaction: PH* → P* + H*; crystal: Si; face: (001)-2×1; cover of the other sites: none; top layers: with its top layer of Ge)", "what_changes": "the site", "about": "These values are gathered from the members' own records, and the series may have further members that aren't given here. A pair of members is compared in the methods that have both. The methods disagree on it if two put it in opposite orders, each by more than any stated margin, and it's otherwise too close to tell if one is within that margin. Signs are counted likewise. A percentage is null where the mean size is within the margin. Agreement between methods doesn't show that they're right.", "quantities": [{"quantity": "the reaction energy, in eV", "methods_and_checks": ["Plane-wave PAW DFT on slabs in the DFT code, with no zero-point terms. A learned potential proposed the structures, r²SCAN+rVV10 converged them, and any other method is a single point on those. This sort of step missed our check against measurements. Against a barrier that we estimated from the measured lifetime of SiH₃ on Si(001) and an assumed prefactor, with zero-point terms added and the lowest of our mechanisms, r²SCAN+rVV10 was 0.34 eV too low (36% of its size). On the same structures the error was 0.34 eV (37%) in HSE06-D3(BJ), 0.53 eV (56%) in rev-vdW-DF2, 0.40 eV (43%) in RPBE. RPBE has no dispersion term, so can put a state that dispersion binds, as it does a large adsorbed molecule, far too high. The methods' agreement is therefore also counted without it."], "members": [{"member": "bridging neighbouring atoms of two dimers in one row (Ge and Ge)", "note": "Its own record lists a doubt.", "r²SCAN+rVV10": -0.89, "HSE06-D3(BJ)": -0.84, "rev-vdW-DF2": -0.67, "RPBE": -0.71}, {"member": "bridging the two atoms of one dimer (Ge and Ge)", "note": "Its own record lists a doubt.", "r²SCAN+rVV10": 0.38, "HSE06-D3(BJ)": 0.46, "rev-vdW-DF2": 0.31, "RPBE": 0.4}], "agreement": {"margin": 0.03, "all methods but RPBE": {"on_each_member's_sign": {"agree": 2, "disagree": 0}, "on_each_pair's_order": {"agree": 1, "disagree": 0}}, "all methods": {"on_each_member's_sign": {"agree": 2, "disagree": 0}, "on_each_pair's_order": {"agree": 1, "disagree": 0}}, "HSE06-D3(BJ) against r²SCAN+rVV10": {"on_each_member's_sign": {"agree": 2, "disagree": 0}, "on_each_pair's_order": {"agree": 1, "disagree": 0}, "mean_difference": 0.065, "mean_absolute_difference_as_percent_of_the_mean_size": 10.2, "mean_absolute_difference_in_changes_between_members_as_percent_of_their_mean_size": 2.4}, "rev-vdW-DF2 against r²SCAN+rVV10": {"on_each_member's_sign": {"agree": 2, "disagree": 0}, "on_each_pair's_order": {"agree": 1, "disagree": 0}, "mean_difference": 0.075, "mean_absolute_difference_as_percent_of_the_mean_size": 22.8, "mean_absolute_difference_in_changes_between_members_as_percent_of_their_mean_size": 22.8}, "RPBE against r²SCAN+rVV10": {"on_each_member's_sign": {"agree": 2, "disagree": 0}, "on_each_pair's_order": {"agree": 1, "disagree": 0}, "mean_difference": 0.1, "mean_absolute_difference_as_percent_of_the_mean_size": 15.7, "mean_absolute_difference_in_changes_between_members_as_percent_of_their_mean_size": 12.6}}}]}